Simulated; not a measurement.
{"formula": "Y2ZnSb", "space_group": "Amm2", "property": "Bader charges", "method": {"name": "r²SCAN+rVV10, with Bader's analysis of the density", "program": "our DFT code", "known_error": "In our tests on over 100 crystals, our DFT code's and VASP's mean charges of an element differed by 0.01 e in the median, and by about 0.3 e at most, in perchlorates, where our DFT code's match a calculation with all the electrons."}, "notes": ["A Bader charge is not an oxidation state: in a salt it's usually smaller, and in an alloy it also counts how the atoms share the space.", "Our own script averages the atoms' charges, and gives any maximum of the density on a bond between two like atoms of a non-metal or metalloid to those atoms.", "Electrons between the atoms, as in an electride, count as an atom's unless the density has a maximum there.", "The values leave out spin–orbit coupling."], "values": {"mean_charges_e": {"Y": 1.52, "Zn": -1.28, "Sb": -1.77}, "mean_basin_volumes_Å3": {"Y": 18.1, "Zn": 27.7, "Sb": 36.4}}, "structure": {"cell": {"a": 4.153, "b": 4.333, "c": 11.16}, "sites": [["Y", "2a", 0, 0, 0], ["Y", "2b", 0.5, 0, 0.2856], ["Zn", "2a", 0, 0, 0.7366], ["Sb", "2b", 0.5, 0, 0.5684]], "relaxed_in": "r²SCAN+rVV10", "starting_structure": "a calculated one from the Alexandria database"}, "ground_state": {"method": "r²SCAN+rVV10", "program": "our DFT code", "energy_above_hull_meV_per_atom": 49, "magnetic_order": "none"}, "run_times": {"this_property": ["Our DFT code, r²SCAN+rVV10 single point with Bader charges (4 atoms, 2,048 k-points): 15 s on 16 vCPUs (AMD EPYC)."]}}